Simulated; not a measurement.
{"film": "amorphous In–Ga–Zn oxide (In:Ga:Zn = 3:1:2)", "defect": "one added H", "method": "Plane-wave PAW DFT in VASP 6.6.1, with the potentials In_d, Ga_d_GW, Zn, O and H, at 450 eV, in a periodic amorphous cell of about 72 metal atoms, made self-consistent at the one k-point (¼, ¼, ¼). Each run begins with a rough one in PBEsol, which in a charged cell gives a BRMIX warning, as it starts from neutral atoms. Every run is a single point at a structure that r²SCAN relaxed in our DFT code, in a cell that a learned potential had quenched. A defect's structure is a minimum from a search about one site. It needn't be the lowest there, nor its charge the stable one. The cell has one defect for about 100 O, and a uniform background cancels any charge. Its O are matched to the perfect film's by the least movement, which also names any vacant site, and a distance from the defect is from the nearest of that site and its H. The O K edge is the absorption of X-rays by one O's 1s electron, in the dipole approximation, as the mean of three polarisations. The cell is made self-consistent, without spin, with a whole 1s electron or half of one taken from that O and from the cell, in the meta-GGA r²SCAN or LAK. With that density held, the empty levels are found at four special k-points. A line's energy is its level, plus the cost in total energy of the whole hole in the same functional, plus one constant for each method, which puts crystalline ZnO's highest peak at 537.6 eV, the median of seven published spectra, which span 1.1 eV. Lines are Gaussians, 1 eV wide at half height, and there are no vibrations or excitations of a second electron. Everything is for 528 to 548 eV. The edge is where the cross-section first reaches 0.25 Mb, the mean energy is weighted by it, and a peak is a maximum that stands out by 3% of the highest. An initial-state shift is the depth of r²SCAN's 1s level with no hole, less the mean in the perfect cell. For that, the levels of the half of the atoms that lie furthest from the defect are aligned with the perfect cell's. The O is the hydroxyl's, or at a vacancy the one within 4 Å whose level the vacancy changes most, up or down. It's compared with the O at the same site of the perfect film. A film's spectrum would be the mean over all its O. The initial-state shifts aren't corrected for the charged defect's periodic images or background. In, Ga and Zn count as bonded to O within 2.65, 2.35 and 2.5 Å, and to H within 2.45, 2.2 and 2.25, and H to O within 1.3.", "film's_making": "The film is modelled by 7 cubic, periodic and stoichiometric cells of 168 atoms, with no surface and no hydrogen of their own. A learned potential cooled each from a melt, at 10 K/ps from 1,900 to 700 K, at no pressure. 1 more of this film's cells was dropped for beginning to crystallise. r²SCAN relaxed the cells to zero pressure, though a cube keeps a shear stress of about 1 GPa, and aged them: it put a vacancy (neutral, and +2) or a proton at each O, or a hydride beside each metal atom, relaxed, undid that and relaxed again, and kept any form that was over 0.04 eV lower with no O–O or metal–metal bond. A wider search can still find lower ones. A sputtered or ALD film isn't made so, and its structure may differ.", "known_errors": "At three sites in r²SCAN with a whole hole, a 3×3×3 mesh in place of the four k-points changed the cross-section by 1% on average, and moved the edge and peaks by at most 0.1 eV, though a faint peak can come or go. No larger cell was tried, and no second code has repeated a spectrum.", "lab_check": "Six measured peaks of crystalline β-Ga₂O₃, In₂O₃ and Mg(OH)₂ were compared with our nearest ones. On the scale that we had fixed beforehand, from the highest peaks of ZnO and MgO, r²SCAN's with a whole hole were 1.0 eV off on average, or 30% of the peaks' spacing, which misses our bar of 15%. That matched different peaks of MgO, so after seeing the spectra we set the scale here on ZnO alone. On it the miss is 0.5 eV (15%) with a whole hole in either functional, which is no fresh test. Half a hole does as well on the oxides, but gives no separate first peak in the hydroxide. The heights weren't checked, and we found no measured spectrum of a film like these or of a defect.", "series": "O K edges: added H atoms in amorphous In–Ga–Zn oxide (In:Ga:Zn = 3:1:2)", "cell": {"name": "cell 2, site 143", "atoms_with_no_defect": "In36 Ga12 Zn24 O96", "side_Å": 12.87, "film's_density_g/cm³": 6.19}, "charge": "+1", "hydrogen_is": "a hydroxyl", "atoms_within_4_Å_of_the_defect_or_described_below,_by_their_numbers_in_this_cell,_xyz_in_Å": "H 168: 0.00 0.00 0.00; O 118: -0.36 -0.88 0.24; O 143: -1.49 1.51 -0.42; O 94: 1.14 0.71 -1.76; Zn 49: 0.66 -1.88 -1.07; Zn 71: -0.79 0.90 -2.15; Zn 70: 0.82 -1.28 1.95; In 26: -2.59 -0.43 -0.11; In 32: -0.80 1.87 1.75; O 72: 1.10 2.49 0.77; O 151: 0.15 0.31 2.85; O 124: 2.53 -0.59 1.32; Zn 58: 2.56 1.40 1.41; O 109: -2.67 0.78 1.78; O 117: -2.39 -0.33 -2.33; In 29: 2.11 2.54 -1.18; O 135: -0.62 -2.49 -2.42; O 163: 2.45 -1.96 -1.72; Zn 66: 3.60 -1.40 -0.01; O 161: -2.99 -2.50 -0.40; O 113: 0.94 -3.80 -0.36; In 10: 2.53 -0.22 -3.01", "O": "atom 118", "is": "a hydroxyl's O", "neighbours_(and_how_many_O_each_metal_has)": "Zn at 1.94 Å (4 O), Zn at 2.11 Å (4 O), In at 2.30 Å (6 O); H at 0.975 Å", "from_the_defect_Å": 0.98, "in_the_perfect_film": "Zn at 1.91 Å (4 O), Zn at 1.96 Å (4 O), In at 2.21 Å (6 O), In at 2.37 Å (6 O)", "moved_from_there_Å": 0.65, "initial-state_shift_in_r²SCAN_eV": 1.24, "of_which_the_change_from_the_perfect_film_eV": 1.16, "absorption_in_the_perfect_film": {"cross-section_in_Mb_at_every_0.5_eV_from_528_eV": {"r²SCAN, whole hole": "0.00 0.00 0.00 0.00 0.00 0.02 0.05 0.12 0.28 0.54 0.83 1.07 1.08 0.81 0.65 0.77 0.86 0.93 1.03 0.96 0.70 0.56 0.48 0.44 0.45 0.44 0.41 0.37 0.32 0.27 0.28 0.32 0.35 0.42 0.45 0.39 0.33 0.31 0.30 0.32 0.35", "r²SCAN, half a hole": "0.00 0.00 0.00 0.00 0.02 0.05 0.10 0.19 0.32 0.48 0.73 1.03 1.09 0.85 0.81 0.88 0.90 1.03 1.28 1.21 0.98 0.78 0.66 0.64 0.62 0.57 0.52 0.43 0.34 0.33 0.36 0.38 0.46 0.53 0.49 0.42 0.38 0.36 0.36 0.37 0.38", "LAK, whole hole": "0.00 0.00 0.00 0.00 0.00 0.02 0.06 0.13 0.31 0.58 0.85 1.05 1.05 0.80 0.67 0.74 0.80 0.90 1.02 0.92 0.65 0.52 0.45 0.41 0.42 0.42 0.40 0.37 0.32 0.27 0.27 0.30 0.34 0.41 0.45 0.39 0.32 0.30 0.30 0.32 0.35"}, "peaks_in_eV_(and_Mb)": {"r²SCAN, whole hole": "533.8 (1.12), 537.1 (1.04), 544.8 (0.46)", "r²SCAN, half a hole": "533.8 (1.12), 537.1 (1.30), 544.5 (0.53)", "LAK, whole hole": "533.7 (1.08), 537.1 (1.02), 544.9 (0.45)"}, "edge_eV": {"r²SCAN, whole hole": 531.93, "r²SCAN, half a hole": 531.76, "LAK, whole hole": 531.87}, "mean_energy_eV": {"r²SCAN, whole hole": 538.27, "r²SCAN, half a hole": 538.46, "LAK, whole hole": 538.22}}, "absorption_with_the_defect": {"cross-section_in_Mb_at_every_0.5_eV_from_528_eV": {"r²SCAN, whole hole": "0.00 0.00 0.00 0.00 0.00 0.00 0.00 0.00 0.01 0.02 0.06 0.14 0.31 0.58 0.90 1.23 1.37 1.26 1.29 1.25 1.01 0.88 0.97 0.99 0.84 0.65 0.50 0.45 0.41 0.36 0.34 0.35 0.35 0.32 0.30 0.30 0.31 0.34 0.39 0.44 0.46", "r²SCAN, half a hole": "0.00 0.00 0.00 0.00 0.00 0.00 0.00 0.00 0.02 0.04 0.08 0.16 0.27 0.40 0.61 0.84 0.90 0.83 1.02 1.27 1.27 1.24 1.37 1.37 1.21 0.95 0.80 0.71 0.60 0.50 0.47 0.45 0.42 0.39 0.35 0.35 0.37 0.41 0.47 0.51 0.52", "LAK, whole hole": "0.00 0.00 0.00 0.00 0.00 0.00 0.00 0.00 0.00 0.02 0.06 0.13 0.29 0.56 0.90 1.27 1.46 1.31 1.22 1.18 0.97 0.83 0.91 0.95 0.81 0.64 0.50 0.44 0.41 0.36 0.33 0.33 0.34 0.33 0.30 0.29 0.30 0.33 0.37 0.42 0.44"}, "peaks_in_eV_(and_Mb)": {"r²SCAN, whole hole": "535.9 (1.37), 537.2 (1.30), 539.3 (1.01)", "r²SCAN, half a hole": "535.8 (0.91), 537.7 (1.30), 539.2 (1.39)", "LAK, whole hole": "536.0 (1.46), 539.3 (0.96)"}, "edge_eV": {"r²SCAN, whole hole": 533.86, "r²SCAN, half a hole": 533.91, "LAK, whole hole": 533.91}, "mean_energy_eV": {"r²SCAN, whole hole": 539.23, "r²SCAN, half a hole": 539.87, "LAK, whole hole": 539.19}}, "change_from_the_perfect_film_eV": {"edge": {"r²SCAN, whole hole": 1.93, "r²SCAN, half a hole": 2.14, "LAK, whole hole": 2.04}, "mean energy": {"r²SCAN, whole hole": 0.96, "r²SCAN, half a hole": 1.41, "LAK, whole hole": 0.98}}, "run_times": ["r²SCAN ground state, with core levels and field gradients, in VASP, 2 runs (168 to 169 atoms): 549 to 560 s each on 16 vCPUs (AMD EPYC, Intel Xeon).", "r²SCAN single point with a core hole, and its absorption at that density, in VASP, 2 runs (168 to 169 atoms): 1,497 to 2,683 s each on 16 vCPUs (AMD EPYC, Intel Xeon).", "r²SCAN single point with half a core hole, and its absorption at that density, in VASP, 2 runs (168 to 169 atoms): 1,617 to 2,134 s each on 16 vCPUs (AMD EPYC, Intel Xeon).", "LAK single point with a core hole, and its absorption at that density, in VASP, 2 runs (168 to 169 atoms): 1,989 to 2,578 s each on 16 vCPUs (Intel Xeon).", "LAK ground state, with core levels and field gradients, in VASP, 2 runs (168 to 169 atoms): 531 to 1,713 s each on 16 vCPUs (AMD EPYC, Intel Xeon)."]}